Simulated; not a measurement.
{"formula": "Ba2BiSbSe5", "space_group": "Cmc2_1", "property": "relaxed structure and formation energy", "method": {"name": "r²SCAN+rVV10", "program": "dft"}, "notes": ["A learned potential took the relaxation's first steps, and DFT finished it. No distortion of lower symmetry was looked for, except any that an order of spins or orbitals brings, so the crystal may be unstable against one.", "The values with spin–orbit coupling rest on a further run, with no atom moved. All the others leave it out. In our tests on four compounds of Pb, formation energies lay 0.12 eV per atom below measured enthalpies on average without the coupling, and 0.03 below with it.", "The hull is built from a list of measured and predicted phases of these elements, in the same method. Most of those were relaxed by a learned potential and then loosely by DFT, which in a few left the potential's cell as it was.", "Without spin–orbit coupling, which lowers free atoms of Tl, Pb, Bi and Po, the cohesive energy is too high.", "A label such as Ba1 counts that element's sites, in the structure's order.", "Our list of phases has no other structure of this formula, so none was compared."], "caution": "Some of these results are doubtful; see the notes after them.", "values": {"formation_energy_eV_per_atom": -1.254, "energy_above_hull_meV_per_atom": 49, "cohesive_energy_eV_per_atom": 3.84, "band_gap_eV": 0.0, "states_at_fermi_level_per_eV_per_atom": 0.016, "unenhanced_sommerfeld_coefficient_mJ_per_K2_per_mol_of_atoms": 0.04, "density_g_per_cm3": 5.95, "volume_Å3_per_atom": 31.03, "magnetic_order": "none", "formation_energy_with_spin_orbit_eV_per_atom": -1.223, "band_gap_with_spin_orbit_eV": 0.0, "states_at_fermi_level_with_spin_orbit_per_eV_per_atom": 0.1, "dimensions_of_bonding": 3, "is_polar": true, "nearest_neighbours_Å": {"Sb–Se": 2.7, "Bi–Se": 2.83, "Ba–Se": 3.22}, "neighbours": {"Ba1 and Ba2": "8 Se at 3.22 to 3.67 Å", "Bi": "6 Se at 2.83 to 3.11 Å [BiSe₆ octahedron, angles 83 to 99°]", "Sb": "5 Se (4 at 2.70 to 2.76 and 1 at 3.32 Å)", "Se1": "2 Sb at 2.76 Å, 1 Bi at 2.97 Å and 2 Ba at 3.44 and 3.48 Å", "Se2": "2 Bi at 2.93 Å and 3 Ba (1 at 3.22 and 2 at 3.37 Å)", "Se3": "1 Sb at 2.70 Å, 2 Bi at 3.11 Å and 3 Ba (2 at 3.66 and 1 at 3.67 Å)", "Se4": "1 Bi at 2.83 Å, 1 Sb at 3.32 Å and 4 Ba (2 at 3.36 and 2 at 3.37 Å)", "Se5": "1 Sb at 2.71 Å and 4 Ba (2 at 3.26 and 2 at 3.30 Å)"}, "lowest_mixture_of_other_formulas": [{"formula": "BaBi2Se4", "space_group": "P-6", "share_of_atoms": 0.389, "formation_energy_eV_per_atom": -1.04, "structure_is_by_analogy": true}, {"formula": "BaSb2Se4", "space_group": "P2_1/c", "share_of_atoms": 0.389, "formation_energy_eV_per_atom": -0.944, "structure_is_from": "the Materials Project"}, {"formula": "BaSe", "space_group": "Fm-3m", "share_of_atoms": 0.222, "formation_energy_eV_per_atom": -2.395, "structure_is_from": "the Materials Project"}], "energy_above_that_mixture_meV_per_atom": 49}, "structure": {"cell": {"a": 4.45, "b": 18.702, "c": 13.421}, "sites": [["Ba", "4a", 0, 0.105, 0], ["Ba", "4a", 0, 0.1347, 0.3717], ["Bi", "4a", 0, 0.2168, 0.6554], ["Sb", "4a", 0, 0.4586, 0.229], ["Se", "4a", 0, 0.0612, 0.6101], ["Se", "4a", 0, 0.2768, 0.014], ["Se", "4a", 0, 0.3252, 0.3067], ["Se", "4a", 0, 0.3669, 0.6845], ["Se", "4a", 0, 0.4914, 0.9186]], "relaxed_in": "r²SCAN+rVV10", "before_relaxation": {"source": "a calculated one from the Alexandria database", "space_group": "Cmc2_1", "cell": {"a": 4.504, "b": 18.943, "c": 13.676}, "sites": [["Ba", "4a", 0, 0.1049, 0], ["Ba", "4a", 0, 0.1333, 0.3687], ["Bi", "4a", 0, 0.2166, 0.6508], ["Sb", "4a", 0, 0.4578, 0.2249], ["Se", "4a", 0, 0.0614, 0.6071], ["Se", "4a", 0, 0.2763, 0.0097], ["Se", "4a", 0, 0.3244, 0.2987], ["Se", "4a", 0, 0.3669, 0.6825], ["Se", "4a", 0, 0.4933, 0.9135]]}}, "notes_on_the_results": {"notes": ["The states at the Fermi level are averaged over about 0.1 eV. The mesh of k-points doesn't resolve so few, so they and the Sommerfeld coefficient are only rough.", "Through its 8 Se, Ba1 shares faces with 3 Ba, edges with 3 Ba, 3 Bi and 4 Sb, and corners with 4 Ba and 3 Bi. Through its 8 Se, Ba2 shares faces with 3 Ba and 1 Bi, edges with 3 Ba, 2 Bi and 2 Sb, and corners with 4 Ba, 2 Bi and 3 Sb. Through its 6 Se, Bi shares a face with 1 Ba, edges with 5 Ba, 2 Bi and 2 Sb, and corners with 5 Ba and 1 Sb. Through its 5 Se, Sb shares edges with 6 Ba and 2 Bi, and corners with 3 Ba, 1 Bi and 2 Sb (Sb–Se–Sb 107°).", "The formation energy is relative to bcc Ba, rhombohedral Bi, rhombohedral Sb and trigonal Se.", "No moments survive from a start with parallel spins.", "Any gap is under 0.05 eV, as the valence and conduction bands touch or nearly do.", "With spin–orbit coupling it has no gap, as the valence and conduction bands overlap by at least 0.23 eV.", "Its bands, in r²SCAN+rVV10, touch or overlap only slightly, and that functional can close a real gap."], "on_the_method": {"known_error": "On compounds with a large volume per atom in our tests, it missed measured formation enthalpies by 0.06 eV per atom and volumes by 1.7% on average. Its competing phases and elements may have used any of our builds. Put on one zero, their energies agreed within 0.13 meV per atom in nine of ten, but about one magnetic run in fifty ended in another state."}}, "run_times": {"relaxation_and_ground_state": ["The learned potential PET-MAD, first guess at the structure, which DFT may not use (18 atoms): 14 s on 4 vCPUs (AMD EPYC).", "r²SCAN+rVV10 single point (18 atoms, 20 k-points, spin-polarised): 44 s on 4 vCPUs (AMD EPYC).", "r²SCAN+rVV10 single point, 3 runs (18 atoms): from 12 s (81 k-points, light settings) to 30 s (180 k-points) on 16 vCPUs (AMD EPYC), summing to 60 s.", "r²SCAN+rVV10 relaxation (18 atoms, 80 k-points, 8 steps): 56 s on 16 vCPUs (AMD EPYC).", "r²SCAN+rVV10 single point with band energies, 2 runs (18 atoms, 81 k-points): 19 s (bands at 9 k-points) and 36 s (bands at 52 k-points) on 16 vCPUs (AMD EPYC).", "r²SCAN+rVV10 single point with density of states (18 atoms, 60 k-points, 480-point k-mesh for the density of states): 78 s on 16 vCPUs (AMD EPYC).", "r²SCAN+rVV10+SOC single point with density of states (18 atoms, 60 k-points, 480-point k-mesh for the density of states): 2.4 min on 16 vCPUs (AMD EPYC).", "r²SCAN+rVV10+SOC single point with band energies (18 atoms, 60 k-points, bands at 11 k-points): 66 s on 16 vCPUs (AMD EPYC).", "Together these used 2.1 vCPU-hours."]}}